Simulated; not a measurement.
{"formula": "Y2Co", "space_group": "C2/m", "property": "Bader charges", "method": {"name": "r²SCAN, with Bader's analysis of the density", "program": "our DFT code", "known_error": "In our tests on over 100 crystals, our DFT code's and VASP's mean charges of an element differed by 0.01 e in the median, and by about 0.3 e at most, in perchlorates, where our DFT code's match a calculation with all the electrons."}, "notes": ["Sites are numbered by element in the order of the structure's list, and are given only where an element's atoms differ by 0.05 e or more.", "A Bader charge is not an oxidation state: in a salt it's usually smaller, and in an alloy it also counts how the atoms share the space.", "Our own script averages the atoms' charges, and gives any maximum of the density on a bond between two like atoms of a non-metal or metalloid to those atoms.", "Electrons between the atoms, as in an electride, count as an atom's unless the density has a maximum there.", "The remaining notes are on the crystal's structure and ground state.", "r²SCAN puts the magnetic metals Cr, Fe and Co too low in energy beside many of their compounds, so one that has been made can seem unstable, most of all where that element is among its competing phases.", "r²SCAN can give a metal moments that are too large, or that the real one lacks, and can choose the wrong order."], "caution": "The crystal's structure or ground state is in some doubt; see the notes after the results.", "structure": {"cell": {"a": 13.696, "b": 3.534, "c": 6.722, "beta": 110.27}, "sites": [["Y", "4i", 0.0228, 0, 0.256], ["Y", "4i", 0.2783, 0, 0.2452], ["Co", "4i", 0.3879, 0, 0.9566]], "relaxed_in": "r²SCAN", "starting_structure": "a calculated one from the Alexandria database"}, "values": {"mean_charges_e": {"Y": 1.04, "Co": -2.07}, "charges_of_unlike_sites_e": {"Y1": 0.96, "Y2": 1.11}, "mean_basin_volumes_Å3": {"Y": 23.4, "Co": 29.6}}, "ground_state": {"method": "r²SCAN", "program": "our DFT code", "energy_above_hull_meV_per_atom": 72, "magnetic_order": "antiferromagnetic", "kind_of_order_is_decided_in_this_method": false}, "notes_on_the_results": {"notes": ["The remaining notes are on the crystal's structure and ground state.", "Another structure of this formula, one from Alexandria in space group C2/m too but with its atoms arranged differently, lies 47 meV per atom below the crystal.", "The magnetic order is undecided, since the lowest states are too close to rank with confidence.", "Against the structure on which the magnetic orders were first compared, the lowest one's relaxation strains the crystal by up to 1.7%."]}, "run_times": {"this_property": ["Our DFT code, r²SCAN single point with Bader charges (12 atoms, 384 k-points, spin-polarised): 2.1 min on 16 vCPUs (Intel Xeon)."]}}